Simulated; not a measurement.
{"formula": "Na3Sc2PaS6", "space_group": "C2/m", "property": "magnetic ground state among collinear orders", "method": {"name": "r²SCAN", "program": "dft", "known_error": "On compounds of Ce, Yb and the actinides in our tests, it told rightly whether a magnet has a net moment or is an antiferromagnet in 29 of 41, and gave moments to 30 of 43 that have no magnetic order. Its competing phases and elements may have used any of our builds. Put on one zero, their energies agreed within 0.13 meV per atom in nine of ten, but about one magnetic run in fifty ended in another state."}, "notes": ["The moments are spins alone, and a site's is that within a sphere whose radius is about 0.4 of its atom's shortest bond.", "The values with spin–orbit coupling rest on a further run, with no atom moved and the spins started along c. All the others leave it out.", "Few compounds of Pa have been made, so a missing competing phase is likelier than usual.", "A partly filled 5f shell has several states in r²SCAN, and a calculation can end in one that is up to 0.1 eV per atom above the lowest, with another gap and another ranking of the magnetic orders.", "The moments on protactinium are the spins alone, without the orbital moment, which opposes the spin and is usually as large or larger. The real moments on protactinium, and their order, may be quite different, or they may vanish.", "r²SCAN puts the filled 5f levels of protactinium too high and the empty ones too low, which can close a gap.", "r²SCAN can give a metal moments that are too large, or that the real one lacks, and can choose the wrong order."], "caution": "Some of these results are doubtful; see the notes after them.", "structure": {"cell": {"a": 6.654, "b": 11.53, "c": 6.997, "beta": 108.52}, "sites": [["Na", "2a", 0, 0, 0], ["Na", "4g", 0, 0.3343, 0], ["Sc", "4h", 0, 0.1668, 0.5], ["Pa", "2d", 0, 0.5, 0.5], ["S", "4i", 0.2304, 0, 0.7249], ["S", "8j", 0.2472, 0.3277, 0.7243]], "relaxed_in": "r²SCAN", "starting_structure": "a calculated one from the Alexandria database"}, "values": {"magnetic_order": "antiferromagnetic", "kind_of_order_is_decided_in_this_method": true, "net_moment_μB_per_formula_unit": 0.0, "site_moments_μB": {"Sc": [0.17, -0.17], "Pa": [0.98, -0.98]}, "with_spin_orbit": {"sizes_of_spin_moments_μB": {"Sc": 0.17, "Pa": 0.87}}, "without_it_on_the_same_k_points": {"sizes_of_spin_moments_μB": {"Sc": 0.17, "Pa": 0.98}}, "list_of_orders": [{"order": "the ground state's order (spins opposed in none of the Pa–Pa pairs at 6.66 Å and all at 7.00 Å)", "energy_meV_per_magnetic_atom": -8.3}, {"order": "parallel spins", "energy_meV_per_magnetic_atom": 0}, {"order": "spins opposed in 2/3 of the Pa–Pa pairs at 6.66 Å and none at 7.00 Å", "energy_meV_per_magnetic_atom": 16.0}, {"order": "spins opposed in 2/3 of the Pa–Pa pairs at 6.66 Å and all at 7.00 Å", "energy_meV_per_magnetic_atom": 16.8}]}, "ground_state": {"method": "r²SCAN", "program": "dft", "energy_above_hull_meV_per_atom": 35}, "notes_on_the_results": {"notes": ["By their coarse meshes of k-points, the list's energies can be several meV off.", "Spins are parallel out to 6.66 Å, and opposed in all of the Pa–Pa pairs at 7.00 Å and in all at 7.98 Å. The spins form alternating (001) layers, 6.6 Å apart. With its spins parallel, the net moment is 1.70 μB per formula unit, which counts the spin outside the spheres too.", "This is the lowest state found from seven collinear starts. The list's distances and energies, per Pa, are from rougher runs with fewer k-points, on the structure relaxed from parallel spins. With the full k-points, and relaxed only where that promised a gain, this state lies 9.9 meV per Pa below parallel spins. Relaxing this order promised next to no gain, so its structure is the one to which the parallel start relaxed. The list leaves out the state without moments, which lies at +284."]}}